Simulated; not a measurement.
{"formula": "Ta2Cr3Ge", "space_group": "P6_3/mmc", "property": "magnetic ground state among collinear orders", "method": {"name": "r²SCAN", "program": "dft", "known_error": "On metals of V to Ni other than oxides and halides in our tests, it told rightly whether a magnet has a net moment or is an antiferromagnet in 82 of 96, made strong magnets' net moments 14% too large on average, and gave moments to 13 of 22 that have no magnetic order. Its competing phases and elements may have used any of our builds. Put on one zero, their energies agreed within 0.13 meV per atom in nine of ten, but about one magnetic run in fifty ended in another state."}, "notes": ["The values leave out spin–orbit coupling.", "r²SCAN puts the magnetic metals Cr, Fe and Co too low in energy beside many of their compounds, so one that has been made can seem unstable, most of all where that element is among its competing phases."], "structure": {"cell": {"a": 4.862, "c": 8.145}, "sites": [["Ta", "4f", "1/3", "2/3", 0.0667], ["Cr", "6h", 0.8251, 0.6502, 0.25], ["Ge", "2a", 0, 0, 0]], "relaxed_in": "r²SCAN", "starting_structure": "a calculated one from the Open Quantum Materials Database"}, "values": {"magnetic_order": "none", "kind_of_order_is_decided_in_this_method": true, "net_moment_μB_per_formula_unit": 0.0}, "ground_state": {"method": "r²SCAN", "program": "dft", "energy_above_hull_meV_per_atom": 34}, "notes_on_the_results": {"notes": ["No lower state came from starting with parallel or opposed spins."]}}